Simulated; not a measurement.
{"formula": "Be2SnGeP4", "space_group": "I-4", "property": "dielectric response", "method": {"name": "r²SCAN perturbation theory, at 0 K", "program": "dft", "known_error": "In our tests against measurements, in r²SCAN, electronic permittivities of main-group and closed-shell compounds were typically 4% too high (65 crystals), and static ones under 20 were 4% off (85, mostly measured at room temperature)."}, "notes": ["In our tests on crystals that have gaps under 1.5 eV and no Pb or Bi, the electronic permittivity was up to 40% off.", "The indices and the reflectance, at normal incidence, hold well below the gap and above the vibrations, and the polarisability is by Clausius and Mossotti's relation. A single permittivity is a mean over directions, and the single index and the reflectance follow from the mean electronic permittivity. The principal indices are listed lowest first, and the birefringence is their spread.", "Tensors have x along a and y in the plane of a and b, and a Born tensor is that of the atom at its site's listed position, with a row for each direction of the field. An element's sites are numbered in the structure's order.", "The listed frequencies are harmonic, at Γ and transverse, with each degenerate set given once. Stability away from Γ wasn't calculated.", "The static permittivity is for a cell that keeps its shape, so it leaves out any part from a piezoelectric strain.", "The values leave out spin–orbit coupling.", "The remaining notes are on the crystal's structure and ground state.", "The gap in r²SCAN is typically 20 to 30% too narrow, by our tests."], "caution": "Some of these results are doubtful; see the notes after them.", "structure": {"cell": {"a": 5.298, "c": 10.646}, "sites": [["Be", "2a", 0, 0, 0], ["Be", "2c", 0, 0.5, 0.25], ["Sn", "2b", 0, 0, 0.5], ["Ge", "2d", 0, 0.5, 0.75], ["P", "8g", 0.2121, 0.235, 0.1302]], "relaxed_in": "r²SCAN", "starting_structure": "a calculated one from the Open Quantum Materials Database"}, "values": {"static_permittivity": 11.3, "electronic_permittivity": 9.74, "ionic_permittivity": 1.6, "refractive_index": 3.12, "principal_refractive_indices": [3.087, 3.139, 3.139], "birefringence": 0.052, "reflectance_below_the_gap": 0.265, "electronic_polarisability_Å3_per_formula_unit": 26.6, "static_permittivity_tensor": [[11.3, 0, 0], [0, 11.3, 0], [0, 0, 11.4]], "electronic_permittivity_tensor": [[9.85, 0, 0], [0, 9.85, 0], [0, 0, 9.53]], "born_charges_e": [{"site": "Be1", "mean": 1.04, "tensor": [[0.91, 0.27, 0], [-0.27, 0.91, 0], [0, 0, 1.31]]}, {"site": "Be2", "mean": 1.18, "tensor": [[1.25, -0.33, 0], [0.33, 1.25, 0], [0, 0, 1.05]]}, {"site": "Sn", "mean": 2.4, "tensor": [[2.34, -0.3, 0], [0.3, 2.34, 0], [0, 0, 2.52]]}, {"site": "Ge", "mean": 2.11, "tensor": [[2.08, 0.52, 0], [-0.52, 2.08, 0], [0, 0, 2.17]]}, {"site": "P", "mean": -1.68, "tensor": [[-1.53, 0.04, 0.02], [0.11, -1.76, -0.11], [-0.08, -0.29, -1.76]]}], "infrared_active_frequencies_cm-1": [122, 155, 198, 222, 329, 359, 360, 379, 498, 554, 555, 594], "permittivity_that_each_adds": [0.06, 0.1, 0.23, 0.25, 0.13, 0.0, 0.13, 0.09, 0.11, 0.06, 0.3, 0.14], "other_optical_frequencies_cm-1": [312, 326, 365], "highest_polar_longitudinal_frequency_cm-1": 609}, "ground_state": {"method": "r²SCAN", "program": "dft", "energy_above_hull_meV_per_atom": 15, "magnetic_order": "none"}, "notes_on_the_results": {"notes": ["The k-mesh may be coarse for the vibrations. It wasn't refined further, since a small error in their forces would change the static permittivity by under 4%.", "The least direct gap is only 1.44 eV in r²SCAN, whose gaps are usually too narrow, so the electronic permittivity and the figures that follow from it may be too large. In our tests r²SCAN's ε∞ was 7% above measurement in GaAs, but 29% in Cu₂O, whose band edge has d states.", "Of the 1.60 that the ions add to the mean permittivity, 0.30 comes from the vibration at 555 cm⁻¹ (kinetic energy 80% Be and 20% P), 0.25 from that at 222 cm⁻¹ (68% P, 15% Be and 13% Ge) and 0.23 from that at 198 cm⁻¹ (47% P, 36% Ge and 16% Be). The polar vibrations' mean frequency, weighted by what each adds and taken over inverse squares, is 279 cm⁻¹. That leaves out those under 155 cm⁻¹, which together add only 0.06.", "The lowest optical vibration's kinetic energy is 41% Sn, 33% Ge and 24% P, and the highest one's 82% Be and 18% P."]}, "run_times": {"this_property": ["r²SCAN DFPT Γ-point phonons, permittivity and Born charges with their ground state (8 atoms, 144 k-points, further k-points of its own for the field's response): 26 s on 16 vCPUs (AMD EPYC)."]}}